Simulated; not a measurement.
{"formula": "Ce3GaS6", "space_group": "Cmc2_1", "property": "magnetic ground state among collinear orders", "method": {"name": "r²SCAN", "program": "dft", "known_error": "On compounds of Ce, Yb and the actinides in our tests, it told rightly whether a magnet has a net moment or is an antiferromagnet in 29 of 41, and gave moments to 30 of 43 that have no magnetic order. Its competing phases and elements may have used any of our builds. Put on one zero, their energies agreed within 0.13 meV per atom in nine of ten, but about one magnetic run in fifty ended in another state."}, "notes": ["The moments are spins alone, and a site's is that within a sphere whose radius is about 0.4 of its atom's shortest bond.", "A label such as Ce1 counts that element's sites, in the structure's order.", "r²SCAN leaves the 4f electron of trivalent Ce at the Fermi level, which can make an insulator a metal. A partly filled 4f shell has several states in r²SCAN, and a calculation can end in one that is up to 0.1 eV per atom above the lowest.", "Beside the open 4f shell of trivalent Ce, Eu or Yb, the gap in r²SCAN usually opens at the 4f levels, and was 4 to 8 times too narrow in our tests on five oxides.", "The moment on Ce is the spin alone, without the orbital moment, which opposes the spin and is usually larger."], "caution": "Some of these results are doubtful; see the notes after them.", "values": {"magnetic_order": "ferromagnetic", "kind_of_order_is_decided_in_this_method": false, "net_moment_μB_per_formula_unit": 3.0, "magnetisation_T": 0.14, "site_moments_μB": {"Ce1": 0.98, "Ce2": 0.99}, "list_of_orders": [{"order": "parallel spins", "energy_meV_per_magnetic_atom": 0}, {"order": "spins opposed in none of the Ce2–Ce2 pairs at 4.12 Å, none of the Ce1–Ce1 pairs at 4.40 Å, none of the Ce1–Ce2 pairs at 4.51 Å, all at 4.59 Å, none at 5.15 Å, all of the Ce2–Ce2 pairs at 5.48 Å and none at 6.00 Å", "energy_meV_per_magnetic_atom": 0.1}, {"order": "spins opposed in half of the Ce2–Ce2 pairs at 4.12 Å, none of the Ce1–Ce1 pairs at 4.40 Å, 1/4 of the Ce1–Ce2 pairs at 4.51 Å, 1/4 at 4.59 Å, 1/4 at 5.15 Å, half of the Ce2–Ce2 pairs at 5.48 Å and half at 6.00 Å", "energy_meV_per_magnetic_atom": 0.6}, {"order": "spins opposed in all of the Ce2–Ce2 pairs at 4.12 Å, none of the Ce1–Ce1 pairs at 4.40 Å, half of the Ce1–Ce2 pairs at 4.51 Å, half at 4.59 Å, half at 5.15 Å, all of the Ce2–Ce2 pairs at 5.48 Å and all at 6.00 Å", "energy_meV_per_magnetic_atom": 0.9}]}, "structure": {"cell": {"a": 11.073, "b": 13.827, "c": 6.675}, "sites": [["Ce", "4a", 0, 0.1037, 0], ["Ce", "8b", 0.1859, 0.3985, 0.0684], ["Ga", "4a", 0, 0.3037, 0.6151], ["S", "4a", 0, 0.2844, 0.2765], ["S", "4a", 0, 0.4582, 0.7471], ["S", "8b", 0.1607, 0.0221, 0.2857], ["S", "8b", 0.1613, 0.2376, 0.779]], "relaxed_in": "r²SCAN", "starting_structure": "a calculated one from the Alexandria database"}, "ground_state": {"method": "r²SCAN", "program": "dft", "energy_above_hull_meV_per_atom": 0}, "notes_on_the_results": {"notes": ["By their coarse meshes of k-points, the list's energies can be several meV off.", "The lowest orders that were compared lie within 1 meV per magnetic atom of each other, so in this method the crystal would order only below about 10 K, if at all, unless other pairs of spins couple more strongly.", "The magnetic order is undecided, since the lowest states are too close to rank with confidence. One of them has opposed spins and no net moment, and the values are for another. The pairs that S bridges at over 140° are Ce–S–Ce at 6.00 Å (152°).", "This is the lowest state found from 20 collinear starts. The list's distances and energies, per Ce, are from rougher runs with fewer k-points, on the structure relaxed from parallel spins. With the full k-points, and relaxed only where that promised a gain, the best other state lies 0.1 meV per Ce higher. In the rougher runs, an opposed order at +1.3 meV per Ce has a gap in r²SCAN that is 0.11 eV wider than parallel spins'. The list leaves out further states, from +0.8 up."]}}